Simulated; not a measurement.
{"formula": "Ti3Ta2Nb2", "space_group": "C2/m", "property": "Bader charges", "method": {"name": "r²SCAN, with Bader's analysis of the density", "program": "our DFT code", "known_error": "In our tests on over 100 crystals, our DFT code's and VASP's mean charges of an element differed by 0.01 e in the median, and by about 0.3 e at most, in perchlorates, where our DFT code's match a calculation with all the electrons."}, "notes": ["Sites are numbered by element in the order of the structure's list, and are given only where an element's atoms differ by 0.05 e or more.", "A Bader charge is not an oxidation state: in a salt it's usually smaller, and in an alloy it also counts how the atoms share the space.", "Our own script averages the atoms' charges, and gives any maximum of the density on a bond between two like atoms of a non-metal or metalloid to those atoms.", "Electrons between the atoms, as in an electride, count as an atom's unless the density has a maximum there.", "The values leave out spin–orbit coupling."], "structure": {"cell": {"a": 10.455, "b": 3.284, "c": 7.267, "beta": 98.08}, "sites": [["Ti", "2a", 0, 0, 0], ["Ti", "4i", 0.4263, 0, 0.2975], ["Ta", "4i", 0.1464, 0, 0.4142], ["Nb", "4i", 0.2842, 0, 0.8638]], "relaxed_in": "r²SCAN", "starting_structure": "a calculated one from the Alexandria database"}, "values": {"mean_charges_e": {"Ti": 0.82, "Ta": -0.69, "Nb": -0.54}, "charges_of_unlike_sites_e": {"Ti1": 0.75, "Ti2": 0.85}, "mean_basin_volumes_Å3": {"Ti": 12.9, "Ta": 21.9, "Nb": 20.6}}, "ground_state": {"method": "r²SCAN", "program": "our DFT code", "energy_above_hull_meV_per_atom": 60, "magnetic_order": "none"}, "run_times": {"this_property": ["Our DFT code, r²SCAN single point with Bader charges (7 atoms, 750 k-points): 16 s on 16 vCPUs (AMD EPYC)."]}}